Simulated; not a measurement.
{"formula": "RbTi2(PO4)3", "space_group": "R-3c", "property": "dielectric response", "method": {"name": "r²SCAN perturbation theory, at 0 K", "program": "dft", "known_error": "In our tests against measurements, in r²SCAN, electronic permittivities under 5, in transition metals' compounds, were typically 10% off (4 crystals), and static ones under 20 were 4% off (85, mostly measured at room temperature)."}, "notes": ["The indices and the reflectance, at normal incidence, hold well below the gap and above the vibrations, and the polarisability is by Clausius and Mossotti's relation. A single permittivity is a mean over directions, and the single index and the reflectance follow from the mean electronic permittivity. The principal indices are listed lowest first, and the birefringence is their spread.", "Tensors have x along a and y in the plane of a and b, and a Born tensor is that of the atom at its site's listed position, with a row for each direction of the field. An element's sites are numbered in the structure's order.", "The listed frequencies are harmonic, at Γ and transverse, with each degenerate set given once. Stability away from Γ wasn't calculated.", "The remaining notes are on the crystal's structure and ground state.", "In a wide-gap oxide of Ti, V, Nb, Ta, Mo or W, the gap in r²SCAN is typically 0 to 15% below the measured edge of absorption, by our tests."], "structure": {"cell": {"a": 8.335, "c": 23.659}, "sites": [["Rb", "6b", 0, 0, 0], ["Ti", "12c", 0, 0, 0.1511], ["P", "18e", 0.2794, 0, 0.25], ["O", "36f", 0.0314, 0.2011, 0.898], ["O", "36f", 0.0657, 0.2121, 0.1995]], "relaxed_in": "r²SCAN", "starting_structure": "a measured one from the Crystallography Open Database"}, "values": {"static_permittivity": 14.7, "electronic_permittivity": 3.63, "ionic_permittivity": 11.1, "refractive_index": 1.9, "principal_refractive_indices": [1.89, 1.89, 1.933], "birefringence": 0.044, "reflectance_below_the_gap": 0.097, "electronic_polarisability_Å3_per_formula_unit": 26.4, "static_permittivity_tensor": [[14.2, 0, 0], [0, 14.2, 0], [0, 0, 15.8]], "electronic_permittivity_tensor": [[3.57, 0, 0], [0, 3.57, 0], [0, 0, 3.74]], "born_charges_e": [{"site": "Rb", "mean": 1.31, "tensor": [[1.21, 0, 0], [0, 1.21, 0], [0, 0, 1.53]]}, {"site": "Ti", "mean": 6.1, "tensor": [[5.88, -0.38, 0], [0.38, 5.88, 0], [0, 0, 6.54]]}, {"site": "P", "mean": 4.91, "tensor": [[5.24, 0, 0], [0, 4.56, -1.02], [0, -1.0, 4.93]]}, {"site": "O1", "mean": -2.47, "tensor": [[-1.5, 0.9, 0.6], [1.04, -3.72, -1.44], [0.7, -1.46, -2.19]]}, {"site": "O2", "mean": -2.24, "tensor": [[-1.55, 0.66, 0.73], [0.62, -2.46, -1.41], [0.64, -1.27, -2.71]]}], "infrared_active_frequencies_cm-1": [54, 65, 139, 140, 145, 179, 185, 242, 263, 285, 290, 301, 323, 329, 368, 431, 539, 558, 563, 626, 644, 970, 980, 1000, 1015, 1050, 1198], "permittivity_that_each_adds": [0.0, 1.03, 0.01, 0.03, 0.14, 0.17, 0.01, 0.35, 0.78, 0.2, 2.23, 0.16, 1.17, 3.26, 0.02, 0.12, 0.02, 0.01, 0.02, 0.01, 0.02, 0.47, 0.43, 0.4, 0.0, 0.0, 0.01], "other_optical_frequencies_cm-1": [46, 94, 123, 145, 165, 177, 184, 196, 196, 203, 206, 211, 284, 290, 298, 299, 319, 337, 344, 378, 409, 426, 449, 451, 453, 491, 536, 558, 559, 587, 587, 633, 660, 976, 983, 984, 1006, 1009, 1052, 1059, 1083, 1197, 1222], "highest_polar_longitudinal_frequency_cm-1": 1217}, "ground_state": {"method": "r²SCAN", "program": "dft", "energy_above_hull_meV_per_atom": 0, "magnetic_order": "none"}, "notes_on_the_results": {"notes": ["Of the 11.1 that the ions add to the mean permittivity, 3.26 comes from the vibration at 329 cm⁻¹ (kinetic energy 50% O and 47% Ti), 2.23 from that at 290 cm⁻¹ (49% Ti and 48% O) and 1.17 from that at 323 cm⁻¹ (90% O). The lowest vibration that adds 0.1 or more is at 65 cm⁻¹ (82% Rb), and adds 1.03. The polar vibrations' mean frequency, weighted by what each adds and taken over inverse squares, is 179 cm⁻¹.", "The lowest optical vibration's kinetic energy is 98% O, and the highest one's 65% O and 35% P.", "The structure's symmetry forbids piezoelectricity."]}, "run_times": {"this_property": ["r²SCAN DFPT Γ-point phonons, permittivity and Born charges with their ground state (36 atoms, 25 k-points, further k-points of its own for the field's response): 67 s on 16 vCPUs (AMD EPYC)."]}}